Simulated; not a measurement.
{"formula": "Au3SbS3", "space_group": "R3c", "property": "spin–orbit splittings at the band edges", "method": {"name": "r²SCAN with spin–orbit coupling", "program": "dft", "known_error": "In our tests on 11 semiconductors with no atom heavier than tellurium, r²SCAN's split-off energies were typically 5% under the measured ones (in Carrier and Wei, arXiv:cond-mat/0403409), while its gaps are usually too narrow, and its spin splittings have had only one test against measurement (Sakano et al., arXiv:1205.3005)."}, "notes": ["The bands, and so the gap, were made self-consistent with spin–orbit coupling, with no atom moved.", "Coordinates of k are in the reciprocal axes of the conventional cell.", "The remaining notes are on the crystal's structure and ground state.", "The gap in r²SCAN is typically 20 to 30% too narrow, by our tests."], "caution": "The crystal's structure or ground state is in some doubt; see the notes after the results.", "values": {"r²SCAN_gap_without_the_coupling_eV": 1.54, "r²SCAN_gap_with_the_coupling_eV": 1.44, "valence_top_at": "near k = (0.02, 0.02, 0)", "conduction_bottom_at": "near k = (0.41, 0, 0.12)", "valence_spin_splitting_meV": 6, "valence_spin_splitting_coefficient_α_eV_Å": 0.18, "conduction_spin_splitting_meV": 49}, "structure": {"cell": {"a": 10.95, "c": 9.265}, "sites": [["Au", "18b", 0.0629, 0.281, 0], ["Sb", "6a", 0, 0, 0.3147], ["S", "18b", 0.2103, 0.4445, 0.8309]], "relaxed_in": "r²SCAN", "starting_structure": "a guess, made by putting other elements into another crystal's structure, and relaxing or resizing it with learned potentials"}, "ground_state": {"method": "r²SCAN", "program": "dft", "energy_above_hull_meV_per_atom": 3, "magnetic_order": "none"}, "notes_on_the_results": {"notes": ["Without the coupling, neither edge is a threefold level that lies clear of the other bands, so no split-off energy is given.", "Spins at the valence edge: the band's two branches lie 6.4 meV apart. The edge lies 0.018 Å⁻¹ from Γ, where time reversal makes them meet, and 1.6 meV higher than the band there. Near Γ they part by 2αk, with a linear coefficient α of 0.18 eV Å across [0 0 1] and next to nothing along it. The spins circle round the point at right angles to k, in Rashba's pattern. Their component along any one axis makes up at most 50% of their squared length, with each direction of k weighted by its splitting squared.", "Spins at the conduction edge: the band's two branches lie 49 meV apart. The edge is a valley away from the k-points at which time reversal makes them meet, so it has no Rashba coefficient. Of such points the band comes nearest to the edge at the zone-boundary point k = (0.5, 0.5, 0), 223 meV higher, near which its branches part by 2αk, with α of 0.15 eV Å roughly across [1 0 −3] and next to nothing along it.", "The remaining notes are on the crystal's structure and ground state.", "Learned potentials relaxed some other structures of this formula and put them higher, and DFT didn't calculate them, so one may still be lower."]}, "run_times": {"this_property": ["r²SCAN+SOC single point with band energies (14 atoms, 54 k-points, with a search for the band edges): 6.9 min on 16 vCPUs (AMD EPYC)."]}}